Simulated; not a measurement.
{"formula": "CaMnO2", "space_group": "P4/mmm", "property": "effective masses", "method": {"name": "r²SCAN+U without spin–orbit coupling or phonons, as the bare bands' conductivity masses, averaged over each edge's carriers at 300 K", "program": "The DFT code and BoltzTraP2 26.3.1"}, "notes": ["A carrier's mass is the harmonic mean over directions.", "The distance to the next band is the least at one k-point, among the states within 0.1 eV of the edge.", "The masses are averaged over magnetic domains.", "The moments are held in their order, which a real crystal may have lost at 300 K. Another order, even of nearly the same energy, can halve or double a heavy mass.", "These masses can depend strongly on the U, and with the same U two codes differed by a quarter in one of our tests. Real carriers in such a crystal may hop as small polarons, which are left out.", "The remaining notes are on the crystal's structure and ground state.", "In our tests on oxides of divalent Mn or Ni, the gap in r²SCAN with a U was mostly too narrow, by up to 1.8 eV.", "r²SCAN+U can choose the wrong magnetic order, or give one to a crystal that really has none."], "caution": "Some of these results are doubtful; see the notes after them.", "structure": {"cell": {"a": 3.274, "c": 4.606}, "sites": [["Ca", "1a", 0, 0, 0], ["Mn", "1d", 0.5, 0.5, 0.5], ["O", "1b", 0, 0, 0.5], ["O", "1c", 0.5, 0.5, 0]], "relaxed_in": "r²SCAN+U (U = 1.7 eV on Mn)", "starting_structure": "a calculated one from the Materials Project"}, "values": {"electron_mass_mₑ": 0.34, "electron_masses_by_direction_mₑ": {"in the ab plane": 0.35, "along c": 0.34}, "electron_density_of_states_mass_mₑ": 0.34, "effective_density_of_conduction_states_at_300_K_per_cm3": 4.9e+18, "distance_to_the_next_conduction_band_of_its_spin_eV": 0.93, "hole_mass_mₑ": 3.3, "hole_masses_by_direction_mₑ": {"in the ab plane": 3.0, "along c": 4.0}, "hole_density_of_states_mass_mₑ": 6.9, "effective_density_of_valence_states_at_300_K_per_cm3": 4.5e+20, "distance_to_the_next_valence_band_of_its_spin_eV": 0.0}, "ground_state": {"method": "r²SCAN+U", "program": "dft", "energy_above_hull_meV_per_atom": 42, "magnetic_order": "antiferromagnetic"}, "notes_on_the_results": {"notes": ["The magnetic cell is twice as large as the crystal's primitive cell. That folds the bands, so the next band can be the same one, brought from another wavevector.", "The remaining notes are on the crystal's structure and ground state.", "Another structure of this formula, one from the Materials Project in space group Pmmn, lies 23 meV per atom below the crystal."], "on_the_method": {"known_error": "We have no test on magnets or on bands as narrow as its holes', whose masses depend strongly on the functional and the U, and whose real carriers often hop as small polarons."}}, "run_times": {"this_property": ["r²SCAN+U single point with band energies, 5 runs (8 atoms, 384 k-points, spin-polarised): from 11 s (bands at 100 k-points) to 29 s (bands at 320 k-points) on 16 vCPUs, summing to 93 s.", "BoltzTraP2, band interpolation and Boltzmann transport (8 atoms, 6 bands, 608 irreducible k-points): 11 s on 4 vCPUs (AMD EPYC).", "Together these used 26 vCPU-minutes."]}}